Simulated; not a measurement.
{"formula": "SrCuAgSb2", "space_group": "I-4m2", "property": "Bader charges", "method": {"name": "r²SCAN+rVV10, with Bader's analysis of the density", "program": "our DFT code", "known_error": "In our tests on over 100 crystals, our DFT code's and VASP's mean charges of an element differed by 0.01 e in the median, and by about 0.3 e at most, in perchlorates, where our DFT code's match a calculation with all the electrons."}, "notes": ["A Bader charge is not an oxidation state: in a salt it's usually smaller, and in an alloy it also counts how the atoms share the space.", "Our own script averages the atoms' charges, and gives any maximum of the density on a bond between two like atoms of a non-metal or metalloid to those atoms.", "Electrons between the atoms, as in an electride, count as an atom's unless the density has a maximum there.", "The values leave out spin–orbit coupling."], "values": {"mean_charges_e": {"Sr": 1.44, "Cu": 0.0, "Ag": -0.22, "Sb": -0.61}, "mean_basin_volumes_Å3": {"Sr": 20.5, "Cu": 17.3, "Ag": 21.7, "Sb": 31.5}}, "structure": {"cell": {"a": 4.559, "c": 11.8}, "sites": [["Sr", "2a", 0, 0, 0], ["Cu", "2c", 0, 0.5, 0.25], ["Ag", "2d", 0, 0.5, 0.75], ["Sb", "4e", 0, 0, 0.3751]], "relaxed_in": "r²SCAN+rVV10", "starting_structure": "a calculated one from the Alexandria database"}, "ground_state": {"method": "r²SCAN+rVV10", "program": "our DFT code", "energy_above_hull_meV_per_atom": 103, "magnetic_order": "none"}, "run_times": {"this_property": ["Our DFT code, r²SCAN+rVV10 single point with Bader charges (5 atoms, 864 k-points): 36 s on 4 vCPUs (Intel Xeon)."]}}